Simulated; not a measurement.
{"formula": "HfSi2O6", "space_group": "C2/c", "property": "lattice thermal conductivity", "of": {"temperature_K": 300}, "method": {"name": "the phonons' Boltzmann equation with three-phonon, four-phonon and isotope scattering, and wave-like tunnelling between branches, on forces from r²SCAN", "program": "The DFT code, phono3py 4.13 and FourPhonon 1.3, with our own scripts for the force constants", "known_error": "In our test of r²SCAN near 300 K on 44 crystals that are bonded in three dimensions, it lay typically 13% above single crystals' measured values and 50% above polycrystals', and one in ten was off by a factor of 2."}, "notes": ["The crystal is taken as perfectly ordered, and any mixing of its elements on one kind of site, as in a solid solution, would usually lower the conductivity, and greatly if their masses differ widely.", "The conductivity is a mean over directions, for the perfect lattice as it is at 0 K, whether or not that survives to this temperature.", "The force constants were fitted to the forces in 78 randomly displaced supercells, with Born charges found by perturbation theory with r²SCAN.", "The strongest bonds set the cubic forces' share, which says little of a loosely held atom.", "The carriers' medians are weighted by the heat that each mode carries, and that of the free path needn't be the product of the other two. These medians follow whichever modes still carry the heat, so more scattering can raise them.", "Branches are counted from the lowest at each wavevector.", "The phonons' mesh has 350 wavevectors, and a listed mode's share of the heat is that of all its equivalent wavevectors together. The modes nearest Γ also stand for the longer waves that the mesh misses, so their shares, and those of the lowest frequencies, depend on the mesh.", "Tunnelling between branches is in the conductivity, and is left out of the shares of the heat and of the medians.", "The grains' walls are taken to scatter every phonon. The values by axis within one grain have the bulk crystal's tunnelling.", "An element's sites are numbered in the order in which the structure lists them.", "Wavevectors q are in the reciprocal axes of the conventional cell.", "The values leave out spin–orbit coupling.", "The remaining notes are on the crystal's structure and ground state.", "The gap in r²SCAN is typically 20 to 30% too narrow, by our tests."], "values": {"conductivity_W_per_m_K": 11, "conductivity_by_axis_W_per_m_K": {"a": 9.4, "b": 9.6, "c": 13}, "principal_conductivities_W_per_m_K": [8.6, 9.6, 14], "isotopically_pure_conductivity_W_per_m_K": 11, "conductivity_in_100_nm_grains_W_per_m_K": 6.6, "conductivity_by_axis_within_one_100_nm_grain_W_per_m_K": {"a": 5.3, "b": 5.3, "c": 10}, "frequency_below_which_heat_is_carried_in_100_nm_grains_cm-1": {"50%": 95, "90%": 318}, "percent_of_heat_by_the_lowest_three_branches_in_100_nm_grains": 53, "lattice_thermal_diffusivity_mm2_per_s": 5.0, "isochoric_heat_capacity_MJ_per_m3_K": 2.11, "heat_carriers": {"median_free_path_nm": 47, "median_speed_km_per_s": 3.1, "median_lifetime_ps": 15, "percent_of_heat_capacity_that_carries_half_the_heat": 1.5}, "frequency_below_which_heat_is_carried_cm-1": {"50%": 67, "90%": 246}, "percent_of_heat_by_frequency_cm-1": {"0 to 50": 32, "50 to 100": 37, "100 to 150": 9, "150 to 200": 6, "200 to 250": 7, "250 to 300": 3, "300 to 350": 1, "350 to 400": 1, "over 400": 4}, "percent_of_heat_by_branch": {"1": 26, "2": 23, "3": 20, "4": 2, "5": 1, "6": 2, "7 to 54": 26}, "modes_that_carry_the_most_heat": [{"branch": 3, "at": "q = (1/5, 0, 0)", "equivalent_wavevectors": 2, "frequency_cm-1": 42, "speed_km_per_s": 5.6, "lifetime_ps": 66, "percent_of_heat": 3.4}, {"branch": 3, "at": "q = (0, 1/5, 0)", "equivalent_wavevectors": 2, "frequency_cm-1": 46, "speed_km_per_s": 6.1, "lifetime_ps": 42, "percent_of_heat": 2.7}, {"branch": 1, "at": "q = (1/5, 0, 0)", "equivalent_wavevectors": 2, "frequency_cm-1": 23, "speed_km_per_s": 3.3, "lifetime_ps": 150, "percent_of_heat": 2.6}, {"branch": 2, "at": "q = (1/5, 1/5, 0)", "equivalent_wavevectors": 4, "frequency_cm-1": 32, "speed_km_per_s": 3.1, "lifetime_ps": 86, "percent_of_heat": 2.5}, {"branch": 1, "at": "q = (1/5, 1/5, 0)", "equivalent_wavevectors": 4, "frequency_cm-1": 32, "speed_km_per_s": 3.0, "lifetime_ps": 88, "percent_of_heat": 2.4}, {"branch": 1, "at": "q = (0, 1/5, 0)", "equivalent_wavevectors": 2, "frequency_cm-1": 22, "speed_km_per_s": 2.7, "lifetime_ps": 160, "percent_of_heat": 2.1}, {"branch": 1, "at": "q = (0, 0, 1/7)", "equivalent_wavevectors": 2, "frequency_cm-1": 29, "speed_km_per_s": 3.1, "lifetime_ps": 100, "percent_of_heat": 2.0}, {"branch": 3, "at": "q = (1/5, 1/5, 0)", "equivalent_wavevectors": 4, "frequency_cm-1": 65, "speed_km_per_s": 5.6, "lifetime_ps": 20, "percent_of_heat": 1.8}], "heat_capacity_weighted_anharmonic_linewidth_percent_of_frequency": 1.1, "cubic_forces_at_classical_thermal_displacements_percent_of_harmonic": 12, "four_phonon_percent_of_heat_carrying_phonons_scattering": 13, "tunnelling_percent_of_conductivity": 3}, "structure": {"cell": {"a": 9.849, "b": 9.137, "c": 5.371, "beta": 109.33}, "sites": [["Hf", "4e", 0, 0.115, 0.25], ["Si", "8f", 0.2007, 0.4198, 0.2427], ["O", "8f", 0.1218, 0.0649, 0.6413], ["O", "8f", 0.1443, 0.2534, 0.212], ["O", "8f", 0.1441, 0.4996, 0.9589]], "relaxed_in": "r²SCAN", "starting_structure": "a calculated one from the Alexandria database"}, "ground_state": {"method": "r²SCAN", "program": "dft", "energy_above_hull_meV_per_atom": 50, "magnetic_order": "none"}, "notes_on_the_results": {"notes": ["The direction of the lowest principal value lies 5° from the normal to b and c.", "The conductivity would be 17% higher without four-phonon scattering, and 1% lower in the relaxation-time approximation.", "Our own correction for the longest sound waves, which phono3py's mesh samples poorly, gives 13% of the conductivity.", "Tunnelling isn't calculated again for the mean values without four-phonon scattering, with one isotope of each element and in grains, but is held at 0.29 W/(m K).", "By the fitted force constants, the lowest optical mode at Γ is 95 cm⁻¹, with 47% of its kinetic energy on Hf, 29% on O (14% on O2 and 14% on O3) and 23% on Si; and the lowest mode of the waves that double the cell, at q = (1/2, 1/2, 1/2), is 45 cm⁻¹, with 63% of its kinetic energy on Hf and 28% on O (15% on O2).", "A separate calculation of its harmonic spectrum, by frozen waves, found no imaginary mode at its own wavevectors."]}, "run_times": {"this_property": ["Drawing of randomly displaced supercells: 3 s on 4 vCPUs (AMD EPYC).", "r²SCAN single point, 74 runs: from 8 s (54 atoms, 2×2×2 k-mesh) to 23 s (90 atoms, 2×2×2 k-mesh) on 16 vCPUs, summing to 17 min.", "r²SCAN single point, 8 runs: from 14 s (54 atoms, 6 k-points) to 35 s (90 atoms, 2 k-points) on 4 vCPUs (AMD EPYC), summing to 3.7 min.", "r²SCAN DFPT permittivity and Born charges with their ground state (18 atoms, 45 k-points, further k-points of its own for the field's response): 3 s on one H100 GPU.", "phono3py and FourPhonon, phonon Boltzmann transport with three-phonon scattering and randomly sampled four-phonon processes, after a fit of force constants to given forces (18 atoms, 350 three-phonon q-points): 7.3 min on 16 vCPUs (AMD EPYC).", "Together these used 6.7 vCPU-hours and 3 s of an H100."]}}